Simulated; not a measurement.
{"formula": "Fe2IrPt2", "space_group": "Immm", "property": "orbital make-up of the electronic states", "method": {"name": "r²SCAN, with Löwdin's projections of the states", "program": "our DFT code", "known_error": "In our tests on 61 crystals, our DFT code and VASP agreed within 0.05 eV on a centre and 1 point on a share nine times in ten, but another choice of orbitals often changes a share by 10 to 60% of itself, and typically moves a centre by 0.1 eV, or by 0.3 for an early metal's d and 0.7 for a metal's p."}, "notes": ["Our DFT code projects the states on free atoms' orbitals, made orthogonal by Löwdin's method, and our own script averages over energy, so counts and shares are approximate.", "A shell's centre is the mean energy of the middle 80% of its filled states, over all its element's atoms, and its marks are the means around their 10% and 90% points. Its count includes its share of the bonds, so a formally empty shell has one too.", "Energies are from the Fermi level, and states are counted down to −12 eV. A shell may have gaps between its marks, so its centre is a mean and needn't be a level. Weight in a distant band can pull a mark far out, and the centre too.", "Densities of states are of both spins, and are converged to about 5%, except beside narrow peaks and in dips. Those at the Fermi level are averaged over about 0.1 eV, so beside a steep edge they take in its tail.", "The rest of the states lies in shells that aren't named, such as most elements' outer s, or in no orbital, as between the atoms. Most metals' empty p shells aren't projected on, so their neighbours' counts and shares take in part of that weight.", "These states are calculated without spin–orbit coupling, which would split Ir 5d and Pt 5d.", "The remaining notes are on the crystal's structure and ground state.", "r²SCAN puts the magnetic metals Cr, Fe and Co too low in energy beside many of their compounds, so one that has been made can seem unstable, most of all where that element is among its competing phases.", "r²SCAN can give a metal moments that are too large, or that the real one lacks, and can choose the wrong order."], "structure": {"cell": {"a": 2.786, "b": 3.558, "c": 14.169}, "sites": [["Fe", "4i", 0, 0, 0.4027], ["Ir", "2a", 0, 0, 0], ["Pt", "4i", 0, 0, 0.1918]], "relaxed_in": "r²SCAN", "starting_structure": "a calculated one from the Alexandria database"}, "values": {"filled_shells": {"Fe 3d": {"electrons_per_atom": 6.4, "centre_eV": -3.79, "lower_mark_eV": -5.9, "upper_mark_eV": -1.2}, "Ir 5d": {"electrons_per_atom": 8.1, "centre_eV": -3.25, "lower_mark_eV": -5.9, "upper_mark_eV": -0.8}, "Pt 5d": {"electrons_per_atom": 9.0, "centre_eV": -3.68, "lower_mark_eV": -6.2, "upper_mark_eV": -1.1}}, "states_at_the_fermi_level_per_eV_per_atom": 0.59, "mean_states_per_eV_per_atom_in_ranges_from_the_fermi_level": {"−1.5 to 0 eV": 0.89, "−0.3 to 0 eV": 0.56, "0 to 0.3 eV": 0.62, "0 to 1.5 eV": 1.02}, "shares_at_the_fermi_level_percent": {"Fe 3d": 44, "Pt 5d": 26, "Ir 5d": 15, "the rest": 14}, "states_at_the_fermi_level_per_eV_per_atom_of_its_element": {"Fe 3d": 0.65, "Ir 5d": 0.45, "Pt 5d": 0.39}}, "ground_state": {"method": "r²SCAN", "program": "our DFT code", "energy_above_hull_meV_per_atom": 56, "magnetic_order": "antiferromagnetic"}, "notes_on_the_results": {"notes": ["Within 1.5 eV of the Fermi level the density of states, per eV and atom and averaged over about 0.1 eV, is highest (1.67) at +1.20 eV. Within 1.5 eV of the Fermi level it is lowest (0.55) at −0.10 eV."]}, "run_times": {"this_property": ["Our DFT code, r²SCAN single point with density of states (10 atoms, 390 k-points, 2,070-point k-mesh for the density of states, spin-polarised): 2.6 min on 16 vCPUs (Intel Xeon)."]}}